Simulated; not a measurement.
{"formula": "Sc2IrZn", "space_group": "Fm-3m", "property": "orbital make-up of the electronic states", "method": {"name": "r²SCAN, with Löwdin's projections of the states", "program": "our DFT code", "known_error": "In our tests on 61 crystals, our DFT code and VASP agreed within 0.05 eV on a centre and 1 point on a share nine times in ten, but another choice of orbitals often changes a share by 10 to 60% of itself, and typically moves a centre by 0.1 eV, or by 0.3 for an early metal's d and 0.7 for a metal's p."}, "notes": ["Our DFT code projects the states on free atoms' orbitals, made orthogonal by Löwdin's method, and our own script averages over energy, so counts and shares are approximate.", "A shell's centre is the mean energy of the middle 80% of its filled states, over all its element's atoms, and its marks are the means around their 10% and 90% points. Its count includes its share of the bonds, so a formally empty shell has one too.", "In our tests against measurement (in arXiv:1505.05245 and arXiv:2007.11150), r²SCAN put the d states of Zn and Cd 1.6 to 3.2 eV too high.", "Energies are from the Fermi level, and states are counted down to −12 eV, or −17 for Sc 3d and Zn 3d. A shell may have gaps between its marks, so its centre is a mean and needn't be a level. Weight in a distant band can pull a mark far out, and the centre too.", "Densities of states are of both spins, and are converged to about 5%, except beside narrow peaks and in dips. Those at the Fermi level are averaged over about 0.1 eV, so beside a steep edge they take in its tail.", "The rest of the states lies in shells that aren't named, such as most elements' outer s, or in no orbital, as between the atoms. Most metals' empty p shells aren't projected on, so their neighbours' counts and shares take in part of that weight.", "The d shell of Sc is wide enough to take in part of the neighbours' states, so its weight in the filled states and at the Fermi level can be too high.", "These states are calculated without spin–orbit coupling, which would split Ir 5d."], "structure": {"cell": {"a": 6.52}, "sites": [["Sc", "8c", 0.25, 0.25, 0.25], ["Ir", "4a", 0, 0, 0], ["Zn", "4b", 0.5, 0.5, 0.5]], "relaxed_in": "r²SCAN", "starting_structure": "a calculated one from the Materials Project"}, "values": {"filled_shells": {"Sc 3d": {"electrons_per_atom": 2.0, "centre_eV": -2.27, "lower_mark_eV": -4.7, "upper_mark_eV": -0.4}, "Ir 5d": {"electrons_per_atom": 8.1, "centre_eV": -2.88, "lower_mark_eV": -3.7, "upper_mark_eV": -1.9}, "Zn 3d": {"electrons_per_atom": 9.9, "centre_eV": -7.5, "lower_mark_eV": -7.6, "upper_mark_eV": -7.4}}, "states_at_the_fermi_level_per_eV_per_atom": 0.51, "mean_states_per_eV_per_atom_in_ranges_from_the_fermi_level": {"−1.5 to 0 eV": 0.5, "−0.3 to 0 eV": 0.56, "0 to 0.3 eV": 0.49, "0 to 1.5 eV": 0.64}, "shares_at_the_fermi_level_percent": {"Sc 3d": 55, "Ir 5d": 13, "Zn 3d": 1, "the rest": 31}, "states_at_the_fermi_level_per_eV_per_atom_of_its_element": {"Sc 3d": 0.55, "Ir 5d": 0.27, "Zn 3d": 0.015}}, "ground_state": {"method": "r²SCAN", "program": "our DFT code", "energy_above_hull_meV_per_atom": 6, "magnetic_order": "none"}, "notes_on_the_results": {"notes": ["Within 1.5 eV of the Fermi level the density of states, per eV and atom and averaged over about 0.1 eV, is highest (1.42) at the upper end of that range. Within 1.5 eV of the Fermi level it is lowest (0.060) at the lower end of that range."]}, "run_times": {"this_property": ["Our DFT code, r²SCAN single point with density of states (4 atoms, 10×10×10 k-mesh, 18×18×18 k-mesh for the density of states): 11 s on 4 vCPUs (AMD EPYC)."]}}